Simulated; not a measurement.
{"formula": "LiInSe2", "space_group": "Pna2_1", "property": "refractive index and optical absorption", "method": {"name": "r²SCAN+rVV10 by independent particles, moved to HSE06's gap, without excitons, local fields, phonons or spin–orbit coupling", "program": "dft", "known_error": "In our tests on 54 crystals with direct gaps over 1.2 eV, it missed the refractive index measured below the gap by 3% on average, while Abbe numbers were about a quarter too high, and absorption near the edge was often only half the measured."}, "notes": ["The onsets share the error of HSE06's gap. In our tests on 150 semiconductors to which it gave 1 to 4 eV, HSE06 missed the measured gap by 0.3 eV on average, and was up to about 1 eV too narrow in ionic ones.", "The remaining notes are on the crystal's structure and ground state.", "The gap in r²SCAN+rVV10 is typically 20 to 30% too narrow, by our tests."], "caution": "Some of these results are doubtful; see the notes after them.", "values": {"refractive_index_at_long_wavelengths": 2.33, "electronic_permittivity": 5.41, "refractive_index_at_589_nm": 2.49, "refractive_index_at_589_nm_by_polarisation": {"along a": 2.49, "along b": 2.48, "along c": 2.5}, "birefringence_at_long_wavelengths": 0.016, "birefringence_at_589_nm": 0.02, "abbe_number": null, "onset_of_direct_absorption_at_1_per_μm_eV": 2.7, "onset_above_band_gap_eV": 0.04, "onset_of_direct_absorption_at_10_per_μm_eV": 3.42, "direct_absorption_at_589_nm_per_μm": 0, "efficiency_of_an_ideal_solar_cell_0.5_μm_thick_by_direct_absorption_percent": 8.8}, "measured": ["Measured: refractive index 2.4422 (single crystal, at 650 nm, greatest principal value, as-grown crystal, n_Z).", "Measured: refractive index 2.2913 (single crystal, at 2000 nm, middle principal value, as-grown crystal, n_Y).", "Measured: refractive index 2.5228 (single crystal, at 500 nm, least principal value, as-grown crystal, n_X).", "Measured: refractive index 2.2988 (single crystal, at 2000 nm, greatest principal value, as-grown crystal, n_Z).", "Measured: refractive index 2.4118 (single crystal, at 600 nm, least principal value, as-grown crystal, n_X).", "Measured: refractive index 2.4331 (single crystal, at 650 nm, middle principal value, as-grown crystal, n_Y).", "Measured: refractive index 2.2522 (single crystal, at 10000 nm, middle principal value, as-grown crystal, n_Y).", "Measured: refractive index 2.2977 (single crystal, at 1000 nm, least principal value, as-grown crystal, n_X)."], "structure": {"cell": {"a": 7.22, "b": 8.419, "c": 6.824}, "sites": [["Li", "4a", 0.0872, 0.1233, 0], ["In", "4a", 0.0802, 0.6257, 0.0019], ["Se", "4a", 0.0811, 0.6307, 0.3823], ["Se", "4a", 0.0824, 0.121, 0.3722]], "relaxed_in": "r²SCAN+rVV10", "starting_structure": "a calculated one from the Materials Project"}, "ground_state": {"method": "r²SCAN+rVV10", "program": "dft", "energy_above_hull_meV_per_atom": 0, "magnetic_order": "none"}, "notes_on_the_results": {"notes": ["Every transition is moved up by 0.49 eV, which makes the least direct gap 2.66 eV, as in HSE06. That is also its band gap.", "The transition across r²SCAN+rVV10's least direct gap, at Γ, is allowed: its Kane energy 2|p|²/m is 2.60 eV, as a mean over polarisations (7.8 along a, 0.00 along b and 0.00 along c). Another strong transition lies only 0.04 eV higher, and isn't counted.", "The polarisations' onsets lie close together: their spread, from where one reaches 1 per μm to where all do, is 0.05 eV.", "Up to 10 eV, the mean ε₂, smoothed by 0.1 eV, has peaks of 7.2 at 4.7 eV, 6.7 at 5.3 eV and 7.9 at 6.8 eV.", "The mean index rises by 0.1761 from 656 to 486 nm, for an Abbe number of 8.5, which doesn't count, since the crystal absorbs at or near those wavelengths.", "Sunlight (AM1.5G) offers 4.4 mA/cm² above the band gap of 2.66 eV, of which a film 500 nm thick on a mirror, with no reflection at its front, absorbs 4.0. With only the radiative loss of a perfect absorber with that gap, a film's efficiency would be 8.8%.", "Spin–orbit coupling, which is left out, narrows the least direct gap by 0.14 eV, and may move the onsets by as much."]}, "run_times": {"this_property": ["HSE06 single point with band energies (16 atoms, 36 k-points, bands at 2 k-points): 30 s on 16 vCPUs (AMD EPYC).", "r²SCAN+rVV10 single point with independent-particle optics (16 atoms, 48 k-points, 24-point k-mesh for the optics, 171 bands, k·p interpolation between the k-points): 1.8 min on 4 vCPUs (AMD EPYC).", "r²SCAN+rVV10 single point with independent-particle optics (16 atoms, 48 k-points, 1 k-point for the optics, 29 empty bands): 53 s on 4 vCPUs (AMD EPYC).", "Together these used 19 vCPU-minutes."]}}